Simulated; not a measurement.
{"material": "amorphous Mg₀.₈Y₀.₂O₁.₁ on GaN", "family": "amorphous insulators on GaN and silicon carbide", "design": {"channel": "GaN", "host": "Mg", "guest": "Y", "share": 0.2, "nitrogen": 0}, "what": "one cell of amorphous Mg₀.₈Y₀.₂O₁.₁", "formula": "Mg48Y12O66", "method": "Quenched from the melt with the learned potential PET-MAD, which also gave the vibrations, and relaxed with its cell in r²SCAN (our DFT code). The gap with vibrations is from one snapshot, so its difference from the gap at rest is noisy. A gap is at Γ. It passes over one filled level for every 20 anions, and up to as many empty ones that are spread over fewer than ten atoms. The optical permittivity is from r²SCAN in VASP.", "check_against_measurements": {"summary": "Barriers for holes were compared with 18 photoemission values from three groups, mostly of simple oxides on GaN. A change of insulator within one group's values was 0.63 eV off, against 1.03 eV for predicting no change, but among the metal oxides alone it was hardly better than predicting no change. Barriers for electrons failed the same check (1.6 eV off, no better than no change), and oxynitrides, the interface's own dipole and the other properties are unchecked.", "properties": {"barrier for holes": {"bar": "missed, with an error in a change of 0.63 eV, where 0.5 was allowed and predicting no change gives 1.03", "least_change_taken_as_resolved": "0.65 eV"}}, "failed": {"barrier for electrons": "an error in a change of 1.63 eV, against a bar of 0.50 and 1.60 for predicting no change"}}, "caveats": ["The hybrid's gaps of these glasses can miss those of real films by about 2 eV either way. Silica's is 9.9 eV against a measured 8.9 (Afanas'ev and Stesmans, 2000), and MgO's barriers on GaN are 2.3 eV for holes and 0.1 for electrons, against a measured 1.2 and 2.8 (Supardan and colleagues, 2019)."], "caution": "Some of these results are doubtful; see the notes after them.", "quench_ps": 14.4, "partly_crystallised": false, "density_g_cm3": 3.575, "optical_permittivity_zz": 3.168, "gap_ev": {"r2scan": 3.858, "hse06": 4.805, "dielectric_dependent_pbe0": 6.151, "dielectric_dependent_pbe0_with_vibrations": 5.862}, "cations": {"Mg": {"anions_around": 4.583, "median_bond_angstrom": 2.016}, "Y": {"anions_around": 6.333, "median_bond_angstrom": 2.291}}, "largest_force_left_ev_angstrom": 0.021, "structure_from_learned_potential": {"lattice_angstrom": [[11.521, 0.0, 0.0], [0.0, 11.521, 0.0], [0.0, 0.0, 11.521]], "sites_fractional": [["Mg", 0.0025, 0.6585, 0.0633], ["Y", 0.2446, 0.4565, 0.9709], ["Mg", 0.7673, 0.3563, 0.9407], ["O", 0.1428, 0.2937, 0.1738], ["O", 0.0625, 0.5071, 0.9998], ["O", 0.5537, 0.9836, 0.5464], ["Mg", 0.9325, 0.4676, 0.5966], ["O", 0.6564, 0.7856, 0.4889], ["O", 0.0184, 0.5892, 0.2205], ["O", 0.3984, 0.6756, 0.4707], ["Mg", 0.4896, 0.5599, 0.3826], ["Mg", 0.534, 0.6403, 0.8803], ["O", 0.7132, 0.3146, 0.7799], ["O", 0.9645, 0.1221, 0.4029], ["Mg", 0.6571, 0.7143, 0.328], ["Mg", 0.4882, 0.8266, 0.5175], ["Mg", 0.0085, 0.6929, 0.3824], ["O", 0.2726, 0.6072, 0.8511], ["Y", 0.5563, 0.1304, 0.4202], ["O", 0.2963, 0.5854, 0.1055], ["Mg", 0.8561, 0.0498, 0.2816], ["Mg", 0.9878, 0.8002, 0.6807], ["O", 0.0481, 0.4283, 0.7286], ["Mg", 0.327, 0.7565, 0.7766], ["O", 0.3436, 0.1011, 0.007], ["O", 0.4845, 0.415, 0.2842], ["O", 0.3609, 0.0444, 0.7486], ["O", 0.3722, 0.2197, 0.4263], ["Mg", 0.7187, 0.9492, 0.5117], ["O", 0.1849, 0.2631, 0.91], ["O", 0.0582, 0.5606, 0.5085], ["Mg", 0.6309, 0.8203, 0.7256], ["O", 0.9935, 0.6682, 0.7947], ["Y", 0.3223, 0.3214, 0.2691], ["O", 0.1881, 0.7261, 0.3533], ["Mg", 0.8233, 0.6778, 0.7938], ["O", 0.8036, 0.518, 0.8866], ["O", 0.5053, 0.2015, 0.8629], ["O", 0.114, 0.7809, 0.0526], ["O", 0.572, 0.5802, 0.0367], ["O", 0.3307, 0.2953, 0.7026], ["Mg", 0.3602, 0.7633, 0.3064], ["Mg", 0.0555, 0.1791, 0.2679], ["O", 0.6578, 0.816, 0.1727], ["Y", 0.4296, 0.958, 0.9154], ["Mg", 0.6585, 0.1236, 0.8853], ["Mg", 0.4603, 0.5123, 0.1436], ["Mg", 0.8578, 0.2677, 0.3953], ["O", 0.8061, 0.8244, 0.6946], ["Mg", 0.7316, 0.311, 0.1945], ["Mg", 0.0897, 0.8875, 0.9262], ["Mg", 0.8362, 0.1392, 0.0558], ["O", 0.8363, 0.7023, 0.3367], ["O", 0.3206, 0.8612, 0.1641], ["Y", 0.1476, 0.5925, 0.7022], ["Y", 0.1897, 0.9806, 0.7039], ["O", 0.0144, 0.9394, 0.7845], ["O", 0.8508, 0.7344, 0.0515], ["Mg", 0.8042, 0.7104, 0.5264], ["O", 0.4744, 0.7531, 0.6917], ["O", 0.6924, 0.2672, 0.3549], ["Mg", 0.2815, 0.7404, 0.0181], ["Mg", 0.9978, 0.9537, 0.4487], ["O", 0.7071, 0.0161, 0.3545], ["O", 0.2367, 0.4711, 0.3475], ["O", 0.3699, 0.9057, 0.4032], ["Mg", 0.2422, 0.5963, 0.466], ["Mg", 0.0868, 0.4167, 0.4169], ["O", 0.8321, 0.0687, 0.6033], ["Mg", 0.3626, 0.0006, 0.2579], ["Mg", 0.9696, 0.4922, 0.8619], ["O", 0.1997, 0.7823, 0.6465], ["O", 0.679, 0.7338, 0.871], ["O", 0.5473, 0.519, 0.7595], ["Y", 0.1323, 0.9178, 0.1792], ["Mg", 0.3376, 0.3574, 0.5368], ["O", 0.805, 0.9873, 0.1309], ["Mg", 0.2299, 0.8408, 0.483], ["O", 0.6879, 0.2397, 0.0431], ["Mg", 0.6092, 0.3956, 0.4144], ["Mg", 0.2283, 0.1283, 0.446], ["O", 0.9632, 0.8019, 0.5144], ["Mg", 0.1852, 0.5925, 0.2319], ["Mg", 0.3311, 0.1904, 0.8415], ["Y", 0.7309, 0.8857, 0.9815], ["O", 0.379, 0.3525, 0.0791], ["Mg", 0.8477, 0.9822, 0.7448], ["O", 0.1527, 0.9913, 0.5152], ["Mg", 0.9901, 0.1754, 0.5655], ["Mg", 0.7558, 0.2219, 0.6391], ["O", 0.7938, 0.4611, 0.1372], ["Mg", 0.5171, 0.066, 0.6831], ["O", 0.8886, 0.2095, 0.2047], ["Mg", 0.6347, 0.9874, 0.1965], ["O", 0.975, 0.9115, 0.2826], ["O", 0.0837, 0.0428, 0.0271], ["O", 0.612, 0.9764, 0.7983], ["O", 0.4969, 0.1001, 0.2339], ["Mg", 0.525, 0.7355, 0.1047], ["Y", 0.4968, 0.1984, 0.0634], ["O", 0.5897, 0.2062, 0.6012], ["Mg", 0.4492, 0.5854, 0.623], ["O", 0.9216, 0.2896, 0.9726], ["O", 0.2495, 0.8753, 0.8712], ["O", 0.8096, 0.5774, 0.6409], ["O", 0.4956, 0.4386, 0.5328], ["Mg", 0.1608, 0.3069, 0.6869], ["O", 0.1464, 0.2777, 0.504], ["O", 0.4425, 0.7704, 0.956], ["O", 0.8782, 0.3091, 0.5608], ["Mg", 0.7135, 0.4857, 0.7421], ["O", 0.0872, 0.1538, 0.7059], ["O", 0.2848, 0.5113, 0.6051], ["Mg", 0.7411, 0.5954, 0.0311], ["Y", 0.5166, 0.3355, 0.7201], ["Y", 0.0178, 0.1581, 0.8795], ["O", 0.4868, 0.6666, 0.2522], ["O", 0.8244, 0.0648, 0.8952], ["Mg", 0.8412, 0.8185, 0.2058], ["Y", 0.9801, 0.396, 0.1382], ["Mg", 0.8266, 0.536, 0.2966], ["Mg", 0.2022, 0.1724, 0.0606], ["O", 0.9386, 0.402, 0.3354], ["O", 0.2078, 0.0866, 0.2677], ["O", 0.6695, 0.5456, 0.3739], ["O", 0.5865, 0.0131, 0.0248]]}, "structure_after_r2scan": {"lattice_angstrom": [[11.476, 0.141, -0.077], [0.141, 11.477, 0.168], [-0.077, 0.168, 11.604]], "sites_fractional": [["Mg", 0.999, 0.6544, 0.062], ["Y", 0.2496, 0.4683, 0.981], ["Mg", 0.7637, 0.3562, 0.951], ["O", 0.148, 0.2962, 0.1713], ["O", 0.0618, 0.5067, 0.9977], ["O", 0.576, 0.9576, 0.5677], ["Mg", 0.9359, 0.473, 0.6035], ["O", 0.639, 0.7512, 0.4693], ["O", 0.0124, 0.5822, 0.2176], ["O", 0.3878, 0.674, 0.4758], ["Mg", 0.4926, 0.5643, 0.3953], ["Mg", 0.5364, 0.6442, 0.8789], ["O", 0.7157, 0.3248, 0.7849], ["O", 0.9507, 0.1154, 0.4145], ["Mg", 0.6515, 0.7118, 0.3046], ["Mg", 0.4898, 0.8159, 0.5174], ["Mg", 0.9986, 0.709, 0.3908], ["O", 0.2656, 0.6151, 0.8544], ["Y", 0.5693, 0.1071, 0.4281], ["O", 0.2952, 0.5974, 0.1159], ["Mg", 0.855, 0.0472, 0.2863], ["Mg", 0.9616, 0.8367, 0.6626], ["O", 0.0467, 0.4398, 0.7314], ["Mg", 0.3337, 0.7603, 0.7836], ["O", 0.3291, 0.112, 0.0122], ["O", 0.4766, 0.4218, 0.2996], ["O", 0.3715, 0.0402, 0.7597], ["O", 0.3839, 0.2165, 0.4338], ["Mg", 0.7419, 0.8842, 0.5007], ["O", 0.2058, 0.2983, 0.8977], ["O", 0.0472, 0.5668, 0.5047], ["Mg", 0.6219, 0.8312, 0.7231], ["O", 0.9955, 0.7127, 0.786], ["Y", 0.3174, 0.3238, 0.2775], ["O", 0.1837, 0.73, 0.3577], ["Mg", 0.8287, 0.6822, 0.7839], ["O", 0.813, 0.5199, 0.8868], ["O", 0.5059, 0.2095, 0.8737], ["O", 0.1044, 0.7815, 0.0449], ["O", 0.5711, 0.5833, 0.0394], ["O", 0.3438, 0.2878, 0.6941], ["Mg", 0.3554, 0.763, 0.3022], ["Mg", 0.0645, 0.1925, 0.2948], ["O", 0.6504, 0.8144, 0.1625], ["Y", 0.4144, 0.9616, 0.934], ["Mg", 0.6563, 0.1251, 0.9101], ["Mg", 0.4625, 0.5138, 0.1536], ["Mg", 0.8565, 0.2676, 0.3989], ["O", 0.79, 0.8456, 0.6776], ["Mg", 0.7408, 0.2969, 0.1924], ["Mg", 0.076, 0.8294, 0.8841], ["Mg", 0.8793, 0.1196, 0.0578], ["O", 0.8306, 0.6981, 0.3305], ["O", 0.3223, 0.8657, 0.1524], ["Y", 0.1405, 0.6082, 0.7071], ["Y", 0.1975, 0.9838, 0.7054], ["O", 0.0214, 0.9512, 0.7754], ["O", 0.8472, 0.7333, 0.053], ["Mg", 0.7531, 0.6295, 0.4921], ["O", 0.4763, 0.7468, 0.6936], ["O", 0.6923, 0.252, 0.3529], ["Mg", 0.275, 0.7457, 0.0181], ["Mg", 0.0248, 0.9599, 0.4278], ["O", 0.7114, 0.9898, 0.3603], ["O", 0.2311, 0.4753, 0.352], ["O", 0.3812, 0.9038, 0.3997], ["Mg", 0.2335, 0.5944, 0.47], ["Mg", 0.0779, 0.4225, 0.4098], ["O", 0.8762, 0.1209, 0.6773], ["Mg", 0.3602, 0.9998, 0.2542], ["Mg", 0.9695, 0.4409, 0.8764], ["O", 0.2146, 0.7831, 0.6481], ["O", 0.6837, 0.7332, 0.8636], ["O", 0.541, 0.5169, 0.7685], ["Y", 0.1255, 0.9383, 0.1485], ["Mg", 0.3473, 0.3574, 0.538], ["O", 0.8019, 0.9844, 0.1364], ["Mg", 0.2457, 0.8362, 0.4867], ["O", 0.6831, 0.2374, 0.0464], ["Mg", 0.6036, 0.3814, 0.412], ["Mg", 0.2435, 0.1207, 0.4431], ["O", 0.9467, 0.8327, 0.4996], ["Mg", 0.1781, 0.6003, 0.2373], ["Mg", 0.3373, 0.1937, 0.8404], ["Y", 0.7248, 0.8839, 0.9848], ["O", 0.3846, 0.363, 0.0929], ["Mg", 0.7919, 0.9977, 0.7475], ["O", 0.1673, 0.9889, 0.5172], ["Mg", 0.0054, 0.1848, 0.5662], ["Mg", 0.7674, 0.2453, 0.6467], ["O", 0.7923, 0.4529, 0.1272], ["Mg", 0.5253, 0.0623, 0.6881], ["O", 0.8972, 0.2039, 0.2033], ["Mg", 0.6344, 0.9846, 0.1967], ["O", 0.9853, 0.9105, 0.2696], ["O", 0.0566, 0.0754, 0.0241], ["O", 0.626, 0.9828, 0.8065], ["O", 0.4987, 0.096, 0.2405], ["Mg", 0.5137, 0.7354, 0.1027], ["Y", 0.4905, 0.2027, 0.0705], ["O", 0.6049, 0.1983, 0.6043], ["Mg", 0.4387, 0.5831, 0.6314], ["O", 0.9269, 0.2904, 0.9572], ["O", 0.2424, 0.8742, 0.8745], ["O", 0.8046, 0.5761, 0.6441], ["O", 0.5024, 0.4429, 0.5395], ["Mg", 0.1792, 0.3267, 0.7262], ["O", 0.1356, 0.2604, 0.4454], ["O", 0.4394, 0.7705, 0.9497], ["O", 0.8849, 0.3236, 0.5532], ["Mg", 0.7098, 0.4942, 0.7543], ["O", 0.1171, 0.1686, 0.7027], ["O", 0.2736, 0.505, 0.6124], ["Mg", 0.7416, 0.5973, 0.0232], ["Y", 0.5251, 0.333, 0.7223], ["Y", 0.9862, 0.1359, 0.8378], ["O", 0.4887, 0.6666, 0.256], ["O", 0.8191, 0.0521, 0.9084], ["Mg", 0.8471, 0.82, 0.203], ["Y", 0.9826, 0.3893, 0.1344], ["Mg", 0.8392, 0.5333, 0.2798], ["Mg", 0.181, 0.1954, 0.0382], ["O", 0.9375, 0.3923, 0.3233], ["O", 0.2024, 0.0748, 0.2758], ["O", 0.6839, 0.5285, 0.377], ["O", 0.5756, 0.0131, 0.0295]]}, "notes_on_the_results": {"known_limit": "Against 12 measured cases on GaN and SiC, ten of this method's conduction edges were within about 0.8 eV, as often high as low. MgO's was about 3 eV too low, and that of an oxide of Al and Ti 1.5 eV too high. So a change in the barrier for electrons between insulators was no better than predicting none. "}, "run_times": ["r²SCAN and HSE06 on the channel's crystal in our DFT code (4 atoms): 11 s on 16 vCPUs (Intel Xeon).", "melt, quench and vibrations of the glass with PET-MAD, 6 runs (126 atoms): 1,035 to 3,420 s each on 4 vCPUs (AMD EPYC, Intel Xeon).", "r²SCAN relaxation of the glass in our DFT code, 6 runs (126 atoms): 81 to 481 s each on 16 vCPUs (AMD EPYC, Intel Xeon).", "levels of the glass in our DFT code, once with HSE06 and twice with dielectric-dependent PBE0, 6 runs (126 atoms): 301 to 694 s each on 16 vCPUs (AMD EPYC, Intel Xeon).", "melt and quench of the insulator on the channel with PET-MAD, 10 runs (303 atoms): 1,526 to 2,044 s each on 16 vCPUs (AMD EPYC).", "r²SCAN relaxation of the stack in our DFT code, 10 runs (393 atoms): 382 to 830 s each on 16 vCPUs (Intel Xeon)."]}